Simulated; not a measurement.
{"formula": "Sr2Ga7Ge", "space_group": "P-4m2", "property": "optical response and colour of a metal", "method": {"name": "r²SCAN", "program": "dft", "known_error": "In our tests on 21 metals, its reflectance near 633 nm missed the measured one by 4 percentage points in the median, but by 19 to 28 in copper, TiN and AuAl₂, and in an earlier test by 38 in VN."}, "notes": ["The spectrum is that of independent particles, without local fields or spin–orbit coupling. The free electrons' damping isn't calculated, but taken as 0.1 eV. The transitions between bands are smeared by 0.1 eV, and their lifetimes, which would smooth peaks and dips, are left out.", "A reflectance is a flat surface's at normal incidence, and the colour is that of its mirror reflection in daylight. They and ε are means over polarisations. The film is free-standing and has that mean ε, and the sunlight is AM1.5G. The sphere is far smaller than the wavelength, and a value for a range is a mean over photon energy. The dip is the lowest clear local minimum from 390 to 750 nm, and its place is only rough.", "The lowest plasmon is taken as the first energy at which ε₁ rises through zero with an ε₂ under 2, or under 5 if that zero is sharp. The strongest peak of energy loss can lie far higher. Over 8 eV ε₁ often grazes zero, so the plasmon can be many eV wide, and another zero could have counted. Its energy hasn't been tested against measurement."], "structure": {"cell": {"a": 4.499, "c": 10.479}, "sites": [["Sr", "2g", 0, 0.5, 0.2509], ["Ga", "1a", 0, 0, 0], ["Ga", "1b", 0.5, 0.5, 0], ["Ga", "1c", 0.5, 0.5, 0.5], ["Ga", "2g", 0, 0.5, 0.6294], ["Ga", "2g", 0, 0.5, 0.8689], ["Ge", "1d", 0, 0, 0.5]], "relaxed_in": "r²SCAN", "starting_structure": "a calculated one from the Alexandria database"}, "values": {"unscreened_plasma_energy_of_free_electrons_eV": 5.44, "least_unscreened_plasma_energy_over_polarisations_eV": 2.05, "polarisation_of_plasmon_and_onset": "across c", "lowest_plasmon_eV": 12.97, "interband_onset_eV": null, "reflectance_percent": {"450 nm": 60, "550 nm": 57, "633 nm": 58, "650 nm": 58}, "permittivity_at_633_nm": {"ε1": 2.2, "ε2": 25}, "dip_in_reflectance": {"wavelength_nm": 520, "reflectance_percent": 57}, "interband_ε2": {"0.5 eV": 32, "0.75 eV": 30, "1 eV": 25, "1.25 eV": 24, "1.5 eV": 22, "2 eV": 24, "3 eV": 22, "5 eV": 5.6}, "colour_CIELAB": {"L*": 80, "a*": 2, "b*": -2, "C*": 2}, "sunlight_absorbed_by_an_opaque_piece_percent": 37, "daylight_through_a_10_nm_film_percent": 18, "width_of_hyperbolic_range_eV": 0.0, "absorption_of_a_small_sphere_in_water_um2_per_um3": {"400 to 700 nm": 11, "700 to 1350 nm": 3.8}, "mean_interband_ε2_from_800_to_2500_nm": 26}, "ground_state": {"method": "r²SCAN", "program": "dft", "energy_above_hull_meV_per_atom": 25, "magnetic_order": "none"}, "notes_on_the_results": {"notes": ["The free electrons' plasma energy is 5.44 eV (6.5 across c and 2.1 along c). The plasmon is given for light polarised across c, where the crystal conducts best. With the transitions between bands, the lowest plasmon lies at 12.97 eV, where that polarisation's ε₁ rises through zero and ε₂, with the free electrons' part, is 0.18.", "For light polarised across c, the ε₂ of the transitions between bands is already over 1 at 0.3 eV, the lowest energy that is looked at, so no onset is given. A clear window, in which it stays under 1 just above the plasmon, is looked for only where the plasmon lies under 5 eV.", "At 633 nm, by axis, ε is −4.3 + 20i across c and 15 + 33i along c.", "The absorption of a small sphere of it in water has no strong, clear peak between 0.5 and 5 eV, but rises to 71 μm² per μm³ by 5 eV. The sphere's plasmon needs ε₁ near −3.5 and a small ε₂.", "From 0.62 eV to 2.71 eV, ε₁ is negative for one polarisation and positive for another, and that is the widest of several such stretches. But to count as hyperbolic it has to be larger in size than ε₂ in both, and no such range is 0.05 eV wide. Within that stretch it comes nearest at 0.89 eV, where ε is −36 + 35i across c and 13 + 13i along c."]}, "run_times": {"this_property": ["r²SCAN single point with independent-particle optics (10 atoms, 294 k-points, 147-point k-mesh for the optics, 135 bands, k·p interpolation between the k-points): 94 s on 4 vCPUs (AMD EPYC)."]}}